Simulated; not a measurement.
{"material": "amorphous Si₃₆C₂₆N₂₆H₁₂ at 2.905 g/cm³", "family": "covalent amorphous films", "design": {"base": "Si", "second": "C", "second_percent": 26, "third": "N", "third_percent": 26, "fourth": "H", "fourth_percent": 12, "packing": 105}, "nominal_atomic_percent": {"C": 26.0, "H": 12.0, "N": 26.0, "Si": 36.0}, "method": "One cell of this glass, which learned potentials quenched from the melt and DFT then relaxed. One cell's values scatter about the glass's. Springs hindered gas molecules from forming while it was hot, and where there is Si they also hinder any O from bonding to C or H. The density is an input. So fast a quench leaves far more dangling bonds than a real film has, and the composition may really crystallise or unmix. VASP then calculated the cells in r²SCAN+rVV10 at one k-point, without spin. A cell counts as relaxed if no force is over 0.15 eV/Å. A learned potential proposes how the ions follow a strain or a field, and directions in which it slides are pinned. That can leave one cell's modulus a fifth too high. The moduli are Voigt's averages, an upper bound. Neighbours are counted within 0.4 Å of the sum of their covalent radii but not across four-membered rings, and their means are over the atoms other than hydrogen. The mean bond length averages each kind of bond's median, and leaves out bonds to hydrogen. The formation energy is from the elements' crystals and molecules, whose runs had their own cutoff and k-meshes, with no correction. The electrons' responses are plain r²SCAN's. The spectrum is of independent electrons on a finer mesh, with the empty bands raised by HSE06's shift. The index is at 633 nm, from ε∞ in a finite field, with that spectrum's dispersion. A defect's absorption can pull a cell's index below √ε∞.", "check_against_measurements": {"summary": "Against measurements on deposited films, at their measured densities, this method's mean error, and its root-mean-square error in a change, were: Young's modulus 15% high and 31% (9 cases, and 4 with no value); index 31% high and 76% (10 cases, and 7 with no value); dielectric constant κ 4% low and 23% (13 cases, and 1 with no value). Over amorphous materials of all sorts, they were 1% high and 2% for 50 bond lengths, and 1% high and 13% for 53 coordination numbers. The index did no better than predicting no change. No formation energy or thermal conductivity was compared.", "properties": {"Young's modulus": {"bar": "missed, with an error in a change of 31%, against a bar of 22% and 143% for predicting no change", "least_change_taken_as_resolved": "37%"}, "dielectric constant κ": {"bar": "missed, with an error in a change of 23%, against a bar of 15% and 40% for predicting no change", "least_change_taken_as_resolved": "27%"}, "mean bond length": {"bar": "missed, with an error in a change of 2.7% among films, against a bar of 2% and 22% for predicting no change", "least_change_taken_as_resolved": "4%"}, "mean coordination number": {"bar": "missed, with an error in a change of 13% (15% among films), against a bar of 10% and 69% for predicting no change", "least_change_taken_as_resolved": "17%"}}, "failed": {"refractive index": "an error in a change of 76%, against a bar of 3.5% and 18% for predicting no change"}}, "atoms_in_the_cell": {"C": 29, "H": 13, "N": 29, "Si": 40}, "density_g_per_cm3": 2.905, "youngs_modulus_gpa": 277.998, "mean_coordination": 3.643, "mean_bond_length_angstrom": 1.784, "formation_energy_ev_per_atom": -0.338, "pressure_gpa": 0.229, "bulk_modulus_gpa": 180.534, "shear_modulus_gpa": 111.793, "hse06_gap_between_levels_at_gamma_ev": 0.106, "failures": ["It gave no response to a field. Its gap in r²SCAN is under 0.25 eV, which is too narrow for a finite field."], "structure_from_the_learned_potential": {"cubic_cell_side_angstrom": 10.263, "positions_angstrom": {"C": [[8.195, 2.285, 7.871], [7.757, 1.734, 1.012], [6.4, 9.383, 3.883], [1.195, 1.798, 2.228], [7.511, 1.205, 2.314], [3.909, 1.021, 3.394], [4.053, 4.453, 3.238], [1.465, 3.162, 7.786], [4.325, 9.262, 5.755], [8.562, 5.074, 5.913], [6.984, 6.554, 8.141], [0.996, 3.263, 2.354], [4.609, 1.801, 2.353], [0.565, 1.909, 9.723], [7.344, 0.95, 7.634], [6.79, 5.143, 8.836], [1.405, 7.844, 5.383], [0.605, 3.652, 6.597], [1.465, 9.402, 2.969], [5.968, 1.832, 5.019], [10.096, 4.244, 2.468], [7.945, 3.032, 0.622], [9.812, 4.3, 9.244], [0.649, 3.248, 9.08], [1.713, 6.401, 5.506], [3.053, 3.317, 0.363], [10.074, 6.869, 7.542], [2.248, 8.716, 8.191], [4.927, 7.972, 5.679]], "H": [[2.339, 8.365, 5.157], [9.789, 4.319, 0.082], [2.229, 8.829, 2.444], [10.021, 4.534, 3.539], [9.286, 0.205, 2.207], [7.123, 0.892, 6.566], [7.739, 0.984, 0.218], [1.454, 3.432, 3.936], [5.248, 2.559, 4.655], [9.114, 1.891, 8.324], [9.938, 1.813, 0.08], [0.539, 1.136, 8.956], [6.128, 2.13, 6.047]], "N": [[5.534, 4.907, 5.848], [7.135, 3.808, 3.446], [9.998, 9.959, 7.027], [9.341, 9.444, 4.454], [8.117, 8.507, 1.67], [1.299, 1.138, 5.074], [10.081, 6.836, 0.376], [7.13, 6.819, 4.022], [2.847, 5.934, 4.881], [8.881, 1.949, 5.101], [4.017, 1.025, 7.639], [5.911, 7.146, 0.313], [3.268, 7.942, 0.175], [5.549, 9.043, 8.388], [9.84, 7.017, 3.091], [0.491, 9.469, 0.339], [3.238, 3.176, 5.82], [7.76, 5.678, 1.559], [4.434, 7.426, 2.778], [2.09, 5.856, 2.091], [7.82, 8.379, 6.515], [5.391, 1.532, 9.862], [5.549, 4.167, 0.861], [1.916, 5.829, 9.148], [5.483, 9.536, 1.222], [4.336, 6.424, 8.021], [4.433, 3.632, 8.299], [2.983, 0.365, 0.373], [8.271, 8.872, 9.294]], "Si": [[0.394, 6.051, 1.9], [6.948, 9.752, 2.186], [1.611, 2.844, 5.306], [6.468, 5.528, 0.382], [9.342, 8.445, 0.35], [2.208, 4.18, 9.249], [3.047, 7.085, 8.914], [2.589, 4.147, 1.991], [7.801, 8.804, 4.88], [5.595, 7.761, 4.025], [0.184, 6.049, 9.133], [2.145, 0.772, 3.543], [3.943, 4.537, 5.072], [8.294, 4.113, 2.016], [0.323, 5.479, 6.275], [3.358, 6.166, 3.199], [5.617, 0.634, 8.399], [7.486, 2.061, 3.974], [6.725, 8.032, 9.336], [4.689, 8.012, 1.138], [0.401, 0.144, 1.833], [9.013, 3.205, 6.393], [8.417, 9.631, 7.701], [4.754, 3.142, 9.967], [5.311, 4.986, 7.706], [8.343, 6.703, 7.007], [5.037, 0.267, 4.587], [0.328, 8.356, 3.923], [8.045, 3.671, 9.125], [9.944, 0.55, 5.416], [0.754, 8.447, 7.068], [7.068, 5.119, 4.845], [3.287, 2.605, 7.433], [8.169, 7.019, 2.545], [3.515, 9.71, 7.275], [5.488, 7.535, 7.322], [2.16, 9.245, 10.042], [4.623, 0.712, 0.923], [2.034, 1.792, 0.572], [5.358, 3.474, 2.462]]}}, "structure_relaxed_by_dft": {"cubic_cell_side_angstrom": 10.263, "positions_angstrom": {"C": [[8.164, 2.255, 7.878], [7.742, 1.742, 1.024], [6.397, 9.416, 3.924], [1.222, 1.799, 2.205], [7.481, 1.225, 2.333], [3.927, 1.036, 3.413], [4.079, 4.453, 3.223], [1.503, 3.19, 7.806], [4.384, 9.327, 5.828], [8.548, 5.058, 5.924], [6.981, 6.562, 8.174], [0.977, 3.265, 2.173], [4.614, 1.787, 2.395], [0.56, 1.853, 9.673], [7.313, 0.925, 7.623], [6.794, 5.147, 8.848], [1.417, 7.831, 5.368], [0.607, 3.648, 6.628], [1.44, 9.399, 2.956], [5.985, 1.902, 5.063], [10.119, 4.25, 2.449], [7.976, 3.027, 0.639], [9.818, 4.286, 9.237], [0.655, 3.223, 9.09], [1.693, 6.394, 5.452], [3.092, 3.31, 0.32], [10.08, 6.851, 7.525], [2.229, 8.677, 8.213], [4.905, 8.005, 5.724]], "H": [[2.343, 8.37, 5.126], [9.78, 4.324, 0.075], [2.192, 8.808, 2.428], [10.15, 4.532, 3.535], [9.259, 0.236, 2.141], [7.124, 0.858, 6.544], [7.676, 0.995, 0.224], [1.534, 3.545, 4.002], [5.242, 2.599, 4.679], [9.111, 1.89, 8.308], [9.929, 1.73, 0.027], [0.552, 1.086, 8.894], [6.146, 2.233, 6.083]], "N": [[5.546, 4.928, 5.838], [7.132, 3.845, 3.454], [9.992, 9.958, 7.022], [9.325, 9.438, 4.444], [8.12, 8.52, 1.679], [1.28, 1.152, 5.043], [10.054, 6.826, 0.374], [7.161, 6.88, 4.048], [2.841, 5.907, 4.872], [8.877, 1.947, 5.115], [3.955, 1.011, 7.668], [5.925, 7.135, 0.336], [3.286, 7.931, 0.195], [5.63, 9.021, 8.453], [9.842, 7.006, 3.09], [0.513, 9.448, 0.346], [3.237, 3.186, 5.836], [7.741, 5.683, 1.573], [4.442, 7.429, 2.794], [2.1, 5.844, 2.066], [7.85, 8.358, 6.52], [5.392, 1.481, 9.853], [5.59, 4.117, 0.852], [1.9, 5.844, 9.175], [5.491, 9.529, 1.244], [4.318, 6.399, 8.053], [4.543, 3.565, 8.261], [2.987, 0.347, 0.37], [8.309, 8.852, 9.295]], "Si": [[0.4, 6.05, 1.889], [6.945, 9.758, 2.219], [1.608, 2.864, 5.296], [6.46, 5.515, 0.386], [9.359, 8.447, 0.352], [2.188, 4.193, 9.262], [3.035, 7.094, 8.923], [2.593, 4.112, 1.971], [7.791, 8.754, 4.883], [5.558, 7.804, 4.072], [0.177, 6.045, 9.128], [2.146, 0.746, 3.532], [3.95, 4.528, 5.064], [8.313, 4.131, 2.037], [0.269, 5.465, 6.239], [3.36, 6.157, 3.179], [5.552, 0.56, 8.371], [7.489, 2.078, 3.997], [6.753, 8.029, 9.358], [4.703, 8.003, 1.151], [0.393, 0.149, 1.813], [9.006, 3.19, 6.421], [8.408, 9.616, 7.701], [4.788, 3.1, 9.936], [5.322, 4.992, 7.724], [8.33, 6.698, 7.038], [5.074, 0.331, 4.656], [0.321, 8.356, 3.917], [8.04, 3.67, 9.124], [9.94, 0.536, 5.418], [0.764, 8.449, 7.078], [7.057, 5.141, 4.854], [3.31, 2.606, 7.45], [8.17, 7.029, 2.54], [3.183, 9.847, 7.044], [5.409, 7.585, 7.378], [2.176, 9.227, 10.029], [4.61, 0.684, 0.906], [2.04, 1.789, 0.542], [5.408, 3.483, 2.476]]}}, "run_times": ["melt and quenches on learned NEPs in LAMMPS, and an anneal on PET-MAD-S 1.6, 6 runs (105 to 111 atoms): 3,077 to 5,247 s each on 4 vCPUs (AMD EPYC, Intel Xeon).", "r²SCAN+rVV10 relaxation in VASP, 6 runs (105 to 111 atoms): 258 to 2,140 s each on 16 vCPUs (AMD EPYC, Intel Xeon).", "r²SCAN response to a field in VASP, with no result, 2 runs: 71 to 163 s each on 16 vCPUs (AMD EPYC).", "r²SCAN+rVV10 elastic constants in VASP, 6 runs (105 to 111 atoms): 693 to 1,879 s each on 16 vCPUs (AMD EPYC).", "HSE06 levels in VASP, 4 runs (109 to 111 atoms): 90 to 592 s each on 16 vCPUs (AMD EPYC, Intel Xeon).", "r²SCAN optical spectrum in VASP, 4 runs (109 to 111 atoms): 359 to 468 s each on 16 vCPUs (AMD EPYC, Intel Xeon).", "r²SCAN response to a field in VASP, 2 runs (109 to 111 atoms): 831 to 1,245 s each on 16 vCPUs (AMD EPYC).", "r²SCAN+rVV10 force constants in VASP, 2 runs (109 to 111 atoms): 754 to 995 s each on 16 vCPUs (AMD EPYC)."]}